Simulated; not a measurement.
{"formula": "Li8SiO6", "space_group": "P6_3cm", "property": "electronic permittivity and Born charges", "method": {"name": "HSE06 perturbation theory, with the ions held, on the structure from r²SCAN", "program": "dft", "known_error": "In our tests of HSE06 on 19 crystals without moments, the electronic permittivity was typically 2% from the measured one, and at worst 35% too low."}, "notes": ["The indices and the reflectance, at normal incidence, hold well below the gap and above the vibrations, and the polarisability is by Clausius and Mossotti's relation. A single permittivity is a mean over directions, and the single index and the reflectance follow from the mean electronic permittivity. The principal indices are listed lowest first, and the birefringence is their spread.", "Tensors have x along a and y in the plane of a and b, and a Born tensor is that of the atom at its site's listed position, with a row for each direction of the field. An element's sites are numbered in the structure's order.", "The structure's stability wasn't tested in HSE06.", "The remaining notes are on the crystal's structure and ground state.", "The gap in r²SCAN is typically 20 to 30% too narrow, by our tests."], "structure": {"cell": {"a": 5.389, "c": 10.572}, "sites": [["Li", "4b", "1/3", "2/3", 0], ["Li", "6c", 0.3087, 0, 0.1416], ["Li", "6c", 0.3931, 0, 0.7822], ["Si", "2a", 0, 0, 0.4122], ["O", "2a", 0, 0, 0.2545], ["O", "4b", "1/3", "2/3", 0.1921], ["O", "6c", 0.2887, 0, 0.9587]], "relaxed_in": "r²SCAN", "starting_structure": "a measured one from the Crystallography Open Database"}, "values": {"electronic_permittivity": 2.57, "refractive_index": 1.6, "principal_refractive_indices": [1.601, 1.601, 1.608], "birefringence": 0.007, "reflectance_below_the_gap": 0.054, "electronic_polarisability_Å3_per_formula_unit": 10.9, "electronic_permittivity_tensor": [[2.56, 0, 0], [0, 2.56, 0], [0, 0, 2.59]], "born_charges_e": [{"site": "Li1", "mean": 1.03, "tensor": [[1.02, -0.07, 0], [0.07, 1.02, 0], [0, 0, 1.06]]}, {"site": "Li2", "mean": 0.95, "tensor": [[0.92, 0, 0.04], [0, 0.95, 0], [-0.03, 0, 0.99]]}, {"site": "Li3", "mean": 0.93, "tensor": [[1.02, 0, -0.1], [0, 0.89, 0], [-0.09, 0, 0.87]]}, {"site": "Si", "mean": 2.79, "tensor": [[2.78, 0, 0], [0, 2.78, 0], [0, 0, 2.79]]}, {"site": "O1", "mean": -1.76, "tensor": [[-1.57, 0, 0], [0, -1.57, 0], [0, 0, -2.15]]}, {"site": "O2", "mean": -1.8, "tensor": [[-1.85, 0.02, 0], [-0.02, -1.85, 0], [0, 0, -1.69]]}, {"site": "O3", "mean": -1.71, "tensor": [[-2.08, 0, -0.23], [0, -1.4, 0], [-0.26, 0, -1.65]]}]}, "ground_state": {"method": "r²SCAN", "program": "dft", "energy_above_hull_meV_per_atom": 0, "magnetic_order": "none"}, "run_times": {"this_property": ["HSE06 single point (30 atoms, 18 k-points): 14 s on 16 vCPUs (AMD EPYC).", "HSE06 DFPT permittivity and Born charges with their ground state (30 atoms, 18 k-points, further k-points of its own for the field's response): 70 s on 16 vCPUs (AMD EPYC).", "Together these used 22 vCPU-minutes."]}}